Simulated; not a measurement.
{"formula": "ZnSiTeO6", "space_group": "P-31c", "property": "spin–orbit splittings at the band edges", "method": {"name": "r²SCAN with spin–orbit coupling", "program": "dft", "known_error": "In our tests on 11 semiconductors with no atom heavier than tellurium, r²SCAN's split-off energies were typically 5% under the measured ones (in Carrier and Wei, arXiv:cond-mat/0403409), while its gaps are usually too narrow, and its spin splittings have had only one test against measurement (Sakano et al., arXiv:1205.3005)."}, "notes": ["The bands, and so the gap, were made self-consistent with spin–orbit coupling, with no atom moved.", "The crystal has an inversion, which with time reversal keeps every level twofold, so no band's spins are split.", "Coordinates of k are in the reciprocal axes of the conventional cell.", "The remaining notes are on the crystal's structure and ground state.", "The gap in r²SCAN is typically 20 to 30% too narrow, by our tests."], "structure": {"cell": {"a": 4.864, "c": 8.991}, "sites": [["Zn", "2b", 0, 0, 0], ["Si", "2c", "1/3", "2/3", 0.25], ["Te", "2d", "2/3", "1/3", 0.25], ["O", "12i", 0.0201, 0.3719, 0.1376]], "relaxed_in": "r²SCAN", "starting_structure": "a calculated one from the Alexandria database"}, "values": {"r²SCAN_gap_without_the_coupling_eV": 3.33, "r²SCAN_gap_with_the_coupling_eV": 3.33, "valence_top_at": "near k = (0.58, −0.25, 0.33)", "conduction_bottom_at": "Γ", "valence_spin_splitting_meV": 0, "valence_spin_splitting_coefficient_α_eV_Å": 0, "conduction_spin_splitting_meV": 0, "conduction_spin_splitting_coefficient_α_eV_Å": 0}, "ground_state": {"method": "r²SCAN", "program": "dft", "energy_above_hull_meV_per_atom": 62, "magnetic_order": "none"}, "notes_on_the_results": {"notes": ["Without the coupling, neither edge is a threefold level that lies clear of the other bands, so no split-off energy is given."]}, "run_times": {"this_property": ["r²SCAN+SOC single point with band energies (18 atoms, 75 k-points, with a search for the band edges over many further k-points): 11 s on 16 vCPUs (AMD EPYC)."]}}